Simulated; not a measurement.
{"formula": "SbO2F", "space_group": "Cc", "property": "point defect", "of": {"defect": "Sb vacancy"}, "method": {"name": "HSE06 supercell at one k-point, with the atoms held where r²SCAN left them after a search in PBEsol, and corrected for its size", "program": "VASP 6.6.1, with our DFT code for the band gap and the permittivities, and pydefect 0.10.1 for the correction", "known_error": "This sort of defect wasn't checked systematically, but donors' levels deeper than 0.1 eV were 0.3 eV from measured ones on average, and anion vacancies' 0.5 eV; it binds localised holes less deeply than our study in r²SCAN, by up to 2 eV in the widest gaps."}, "notes": ["Charges from +3 to −5 were calculated, in a supercell of 64 atoms whose images lie 10.1 Å apart. There, at one mean-value k-point, away from Γ, VASP relaxed 82 defect structures with PBEsol, and then, with r²SCAN, the best at each charge that the defect held. A relaxation stops, often at its first step in the second functional, once it is predicted to gain under 4 meV more in the first or 8 meV in the second, and that gain is counted. One that runs out of steps may have up to 50 meV left. The size correction (after Kumagai and Oba) uses a static permittivity of 8.8 to 14.1 by axis.", "Only the nearest neighbours are listed, so longer bonds may be left out.", "The remaining notes are on the crystal's structure and ground state.", "The gap in r²SCAN is typically 20 to 30% too narrow, by our tests."], "caution": "Some of these results are doubtful; see the notes after them.", "values": {"host_band_gap_eV": 3.23, "stable_charges": null, "transition_levels": [{"charges": "+3/+2", "above_valence_band_eV": null, "below_conduction_band_eV": null}, {"charges": "+2/0", "above_valence_band_eV": null, "below_conduction_band_eV": null}, {"charges": "0/-1", "above_valence_band_eV": 2.58, "below_conduction_band_eV": 0.66}, {"charges": "-1/-3", "above_valence_band_eV": null, "below_conduction_band_eV": null}]}, "structure": {"cell": {"a": 8.618, "b": 5.17, "c": 5.468, "beta": 124.58}, "sites": [["Sb", "4a", 0, 0.2185, 0], ["O", "4a", 0.0665, 0.0781, 0.7489], ["O", "4a", 0.2403, 0.3804, 0.2622], ["F", "4a", 0.4315, 0.0559, 0.7495]], "relaxed_in": "r²SCAN", "starting_structure": "a calculated one from the Materials Project"}, "ground_state": {"method": "r²SCAN", "program": "our DFT code", "energy_above_hull_meV_per_atom": 24, "magnetic_order": "none"}, "notes_on_the_results": {"notes": ["VASP then ran HSE06 on eight of the defect's structures and on the perfect cell, with the atoms held. Those are the states that were stable in r²SCAN or might become so, and the hybrid hasn't tested any other charge. The valence-band top is the perfect cell's highest level, moved by r²SCAN's step from its k-point to the true top, and the gap of 3.2 eV is HSE06's by our DFT code. These values leave out spin–orbit coupling, which hardly changes the ground state's gap.", "The study in r²SCAN has these doubts. At a charge of +2, but for the move of the valence-band top to HSE06's, holes are bound hardly more deeply than in the perfect crystal, if at all, and may lie on the host. So that charge isn't counted. Whether a charge more positive than 0 is stable isn't known, since that turns on an energy that this method can't give. The hybrid ran only on its structures, so a level beside a charge of +2 isn't settled here either.", "At a charge of +1 its lowest structure was run only without spin, between two states that have spin. So a lower state there may have been missed, and the level that skips it isn't settled.", "A hybrid can put a charge's structures and spins in another order than r²SCAN does, and tends to favour bonds between anions. So any other one that r²SCAN had relaxed was to be repeated too, if by r²SCAN's differences of energy it would come within 0.2 eV of being stable in HSE06, within 0.5 eV at a charge that HSE06 hadn't yet run, or within 0.8 eV where it has more such bonds than r²SCAN's choice. That added one run, at a charge of −1, but that changes none of the stable states.", "As the Fermi level rises through the gap, the defect's charge seems to go from +3 to +2, then 0, then −1, then −3. (+3/+2) isn't settled, and came out 0.17 eV above the valence-band top and 3.06 eV below the conduction-band bottom. (+2/0) isn't settled, and came out 1.66 eV above the valence-band top and 1.57 eV below the conduction-band bottom. It takes more than one electron at once (negative U), and there the charge +1 lies 0.25 eV higher. (0/−1) lies 2.58 eV above the valence-band top and 0.66 eV below the conduction-band bottom. A charge between −1 and −3 may be stable too.", "At a charge of −3, one O atom nearby moves 1.7 Å, into the empty site, and then has 2 O at 1.35 to 1.51 Å. At a charge of −1, one O atom nearby moves 1.1 Å, and then has 1 O at 1.41 Å, while one other O atom moves 1.0 Å, and 4 atoms have between them formed 2 O–O bonds of 1.42 Å. At a charge of 0, with one unpaired electron and 93% of the atoms' spin on two O, one O atom nearby moves 1.4 Å, and then has 1 O at 1.30 Å, while one other O atom moves 1.0 Å, and 4 atoms have between them formed 2 O–O bonds of 1.30 to 1.42 Å. At a charge of +2, with one unpaired electron and 70% of the atoms' spin on two O, one O atom nearby moves 1.9 Å, into the empty site, and then has 1 O at 1.26 Å, while one other O atom moves 1.6 Å, and 4 atoms have between them formed 2 O–O bonds of 1.26 Å. At a charge of +3, one O atom nearby moves 1.8 Å, into the empty site, and then has 1 O at 1.22 Å, while one other O atom moves 1.7 Å, and 4 atoms have between them formed 2 O–O bonds of 1.22 Å.", "At a charge of −2, HSE06 leaves a force of 1.9 eV/Å, net of any in the perfect cell, on an atom of a localised state that misses being stable by 0.08 eV, so that state might gain up to some tenths of an eV by relaxing.", "Where this defect's charge is +3, +2, +1, −1, −2 or −3, an atom has left its site, or a carrier lies some way off, so the defect has no clear centre. The size correction's point charge is then put at whichever of several places, among the defect's parts, makes the correction largest. One point charge describes so extended a defect only roughly, so those energies and their levels are less sure.", "At a charge of −3 or above, the vacancy's holes can bond the anions around it in many ways. So further starting structures brought those anions together, or moved one towards the empty site. The most promising new structures, if any, were also relaxed in r²SCAN, and count where it finds them clearly lower. A still lower one isn't ruled out. That near the valence-band top, and at so high a charge, (+3/+2) may not lie in the gap at all, given the error of the correction for the cell's size. That near the conduction-band bottom, and at so high a charge, (−1/−3) may not lie in the gap at all, given the error of the correction for the cell's size.", "HSE06 often makes so wide a gap too narrow, by a few tenths of an eV or, in the widest, by over 2 eV, so levels may lie further from one edge or both than is given, and one just inside the true gap may be missed.", "At one or more charges, the potentials at the distant atoms, on which the correction for the supercell's size is aligned, disagree among themselves. So that correction is unusually uncertain there, and the values that it's likeliest to spoil aren't given.", "The remaining notes are on the crystal's structure and ground state.", "The crystal lies 24 meV per atom above another structure of this formula, one from our own calculations in space group P2_1/c, whose strongest bonds, judged by their lengths, form layers."]}, "run_times": {"this_property": ["Our DFT code, r²SCAN single point (8 atoms, 100 k-points): 8 s on 4 vCPUs (Intel Xeon 6975P-C).", "Our DFT code, HSE06 single point with band energies (8 atoms, 100 k-points, bands at 2 k-points): 24 s on 16 vCPUs (Intel Xeon).", "Our DFT code, r²SCAN single point with band energies (8 atoms, 196 k-points, bands at 4 k-points): 11 s on 4 vCPUs (Intel Xeon).", "Our DFT code, r²SCAN DFPT Γ-point phonons, permittivity and Born charges with their ground state (8 atoms, 144 k-points, further k-points of its own for the field's response): 36 s on 16 vCPUs (Intel Xeon).", "pydefect, finite-size charge corrections, 108 runs: 1 to 6 s each on 4 vCPUs, summing to 4.0 min.", "Its runs, timed or not, include those on the perfect crystal, and the semilocal search for the defect's structures."]}}